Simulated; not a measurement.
{"formula": "Y2RuCu", "space_group": "P4/mmm", "property": "electric field gradients and quadrupole couplings", "method": {"name": "r²SCAN", "program": "our DFT code", "known_error": "In our tests on 74 crystals, 83 quadrupole couplings of various elements lay typically 10% from the measured ones, and within 25% four times in five, though small ones can be far off."}, "notes": ["The gradients are for atoms at rest. Vzz is the tensor's principal value of largest size. A coupling is the size of eQVzz/h, for the isotope's tabulated quadrupole moment Q (Stone, IAEA, INDC(NDS)-0833, 2021)."], "caution": "Some of these results are doubtful; see the notes after them.", "values": {"sites": {"Y": {"Vzz_1e21_V_per_m2": 0.29, "asymmetry": 0.0}, "Ru": {"Vzz_1e21_V_per_m2": 4.42, "asymmetry": 0.0, "isotope": "101Ru", "quadrupole_coupling_size_MHz": 49.1, "highest_NQR_line_MHz": 14.7}, "Cu": {"Vzz_1e21_V_per_m2": -1.13, "asymmetry": 0.0, "Vzz_axis": "along c", "isotope": "63Cu", "quadrupole_coupling_size_MHz": 6.03, "highest_NQR_line_MHz": 3.02}}}, "structure": {"cell": {"a": 3.416, "c": 6.95}, "sites": [["Y", "2g", 0, 0, 0.2394], ["Ru", "1c", 0.5, 0.5, 0], ["Cu", "1d", 0.5, 0.5, 0.5]], "relaxed_in": "r²SCAN", "starting_structure": "a calculated one from the Open Quantum Materials Database"}, "ground_state": {"method": "r²SCAN", "program": "our DFT code", "energy_above_hull_meV_per_atom": 0, "magnetic_order": "none"}, "notes_on_the_results": {"notes": ["By Löwdin's projections, Cu's d orbitals hold 9.72 electrons, and dxy + dx²−y² − (dxz + dyz)/2 − dz² is 0.00, with z along the axis of Vzz. These counts move charge from anions to cations, so they compare only between sites with like neighbours, and to about 0.03 electron. A positive imbalance makes Vzz more positive, but uneven p orbitals, which aren't counted, often outweigh it.", "At Y and Ru, a coarser mesh of k-points may change the gradient by up to a quarter, or by 0.04 × 10²¹ V/m² where it is small.", "The remaining notes are on the crystal's structure and ground state.", "An estimate puts this formula's other structure higher. It rests on a stored DFT result in VASP's r²SCAN, shifted by a fit to the scale of our DFT code's r²SCAN. Only the shift depends on a structure that a learned potential relaxed."]}, "run_times": {"this_property": ["Our DFT code, r²SCAN single point with electric field gradients (4 atoms, 12,500 k-points): 18 s on 16 vCPUs (AMD EPYC).", "Our DFT code, r²SCAN single point with electric field gradients (4 atoms, 4,624 k-points): 25 s on 4 vCPUs (AMD EPYC).", "Our DFT code, r²SCAN single point (4 atoms, 2,560 k-points): 20 s on 4 vCPUs (AMD EPYC).", "Together these used 7.8 vCPU-minutes."]}}